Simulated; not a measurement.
{"formula": "KCaAsCl6", "space_group": "P312", "property": "Bader charges", "method": {"name": "r²SCAN+rVV10, with Bader's analysis of the density", "program": "our DFT code", "known_error": "In our tests on over 100 crystals, our DFT code's and VASP's mean charges of an element differed by 0.01 e in the median, and by about 0.3 e at most, in perchlorates, where our DFT code's match a calculation with all the electrons."}, "notes": ["A Bader charge is not an oxidation state: in a salt it's usually smaller, and in an alloy it also counts how the atoms share the space.", "Our own script averages the atoms' charges, and gives any maximum of the density on a bond between two like atoms of a non-metal or metalloid to those atoms.", "The remaining notes are on the crystal's structure and ground state.", "The gap of a halide in r²SCAN+rVV10 is typically 25 to 35% too narrow, by our tests."], "values": {"mean_charges_e": {"K": 0.87, "Ca": 1.59, "As": 1.38, "Cl": -0.64}, "mean_basin_volumes_Å3": {"K": 21.7, "Ca": 13.1, "As": 14.0, "Cl": 34.5}}, "structure": {"cell": {"a": 6.813, "c": 6.519}, "sites": [["K", "1a", 0, 0, 0], ["Ca", "1d", "1/3", "2/3", 0.5], ["As", "1f", "2/3", "1/3", 0.5], ["Cl", "6l", 0.3795, 0.0238, 0.7243]], "relaxed_in": "r²SCAN+rVV10", "starting_structure": "a calculated one from the Alexandria database"}, "ground_state": {"method": "r²SCAN+rVV10", "program": "our DFT code", "energy_above_hull_meV_per_atom": 62, "magnetic_order": "none"}, "notes_on_the_results": {"notes": ["The basins leave out 2% of the cell, where the density is under 0.001 electrons per bohr³."]}, "run_times": {"this_property": ["Our DFT code, r²SCAN+rVV10 single point with Bader charges (9 atoms, 150 k-points): 28 s on 4 vCPUs (Intel Xeon)."]}}